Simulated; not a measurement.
{"material": "amorphous Ti₄₂Bi₃₃Nb₂₅ oxide", "family": "optical oxide films and glasses", "design": {"base": "Ti", "second": "Bi", "second_percent": 33, "third": "Nb", "third_percent": 25, "fourth": null, "fourth_percent": 0}, "nominal_atomic_percent": {"Bi": 11.15, "Nb": 8.45, "O": 66.22, "Ti": 14.19}, "method": "One cell of this glass, which learned potentials quenched from the melt and DFT then relaxed. One cell's values scatter about the glass's. Springs kept the hot anions from pairing. So fast a quench leaves more disorder than a real glass has, and the composition may really crystallise or unmix. VASP then calculated the cells in r²SCAN+rVV10 at one k-point, without spin. A cell counts as relaxed if no force is over 0.15 eV/Å. A learned potential proposes how the ions follow a strain or a field, and directions in which it slides are pinned. That can leave one cell's modulus a fifth too high. The moduli are Voigt's averages, an upper bound. Neighbours are counted within 1.32 times the cation's usual distance to its three nearest anions, and their means are over the cations. The mean bond length averages each kind of bond's median. The formation energy is from the elements' crystals and molecules, whose runs had their own cutoff and k-meshes, with no correction. The electrons' responses are plain r²SCAN's. ε∞ and the Born charges are from our DFT code, by perturbation theory on a 3×3×3 mesh, and the ions' part of κ from its r²SCAN+rVV10 forces at one k-point. For the charges and the ions' part, our DFT code first relaxed each cell's atoms and volume again, in r²SCAN+rVV10. ε∞, the other values and any relaxed structure shown are of the cells as VASP had relaxed them. The spectrum is VASP's, of independent electrons on a 2×2×2 mesh, with the empty bands raised by HSE06's shift. Tauc's line is fitted where α is 30,000 to 200,000 per cm, and no gap is given where it ends well below the cells' lowest transitions. The index is at 633 nm, from our DFT code's ε∞, with that spectrum's dispersion.", "check_against_measurements": {"summary": "Against measurements on dense films and bulk glasses of oxides and oxynitrides, this method's mean error, and its root-mean-square error in a change, were: density 1% low and 5% (45 cases); Young's modulus 18% low and 21% (29 cases); index 1% high and 3% (34 cases); dielectric constant κ 3% low and 37% (76 cases); Tauc gap 13% low and 23% (31 cases, and 1 with no value). Over amorphous materials of all sorts, they were 1% high and 2% for 50 bond lengths, and 1% high and 13% for 53 coordination numbers. No formation energy or thermal conductivity was compared. Those cases had ε∞, the Born charges and the forces from VASP, so the index and κ with our DFT code's haven't been compared with measurements.", "properties": {"density": {"bar": "met", "least_change_taken_as_resolved": "12%"}, "Young's modulus": {"bar": "missed, with an error in a change of 21% (23% among films), against a bar of 11% and 64% for predicting no change", "least_change_taken_as_resolved": "26%"}, "refractive index": {"bar": "missed, with an error in a change of 4.1% among films, against a bar of 3.5% and 19% for predicting no change", "least_change_taken_as_resolved": "7%"}, "dielectric constant κ": {"bar": "missed, with an error in a change of 37% (45% among films), against a bar of 15% and 90% for predicting no change", "least_change_taken_as_resolved": "57%"}, "Tauc gap": {"bar": "missed, with an error in a change of 23%, against a bar of 9% and 39% for predicting no change", "least_change_taken_as_resolved": "26%"}, "mean bond length": {"bar": "missed, with an error in a change of 2.7% among films, against a bar of 2% and 22% for predicting no change", "least_change_taken_as_resolved": "4%"}, "mean coordination number": {"bar": "missed, with an error in a change of 13% (15% among films), against a bar of 10% and 69% for predicting no change", "least_change_taken_as_resolved": "17%"}}}, "atoms_in_the_cell": {"Bi": 11, "Nb": 9, "O": 67, "Ti": 14}, "density_g_per_cm3": 6.018, "youngs_modulus_gpa": 71.608, "mean_coordination": 5.794, "mean_bond_length_angstrom": 2.089, "formation_energy_ev_per_atom": -2.649, "static_dielectric_constant": 29.113, "refractive_index": 2.396, "tauc_gap_ev": 3.71, "bulk_modulus_gpa": 77.997, "shear_modulus_gpa": 26.581, "electronic_dielectric_constant": 5.393, "hse06_gap_between_levels_at_gamma_ev": 3.641, "failures": [], "structure_from_the_learned_potential": {"cubic_cell_side_angstrom": 11.141, "positions_angstrom": {"Bi": [[1.525, 8.69, 4.309], [7.155, 7.275, 5.633], [4.753, 3.072, 10.633], [5.484, 9.702, 2.971], [5.972, 10.762, 10.07], [10.527, 2.324, 8.218], [8.087, 3.632, 5.552], [0.531, 8.101, 0.373], [4.613, 3.24, 4.783], [2.936, 0.489, 7.218], [4.551, 7.151, 0.084]], "Nb": [[1.276, 5.207, 4.306], [8.004, 7.944, 0.491], [8.95, 8.498, 8.662], [3.956, 8.365, 7.341], [7.13, 2.016, 1.701], [2.515, 10.697, 1.024], [1.274, 1.147, 3.772], [9.525, 6.546, 3.29], [9.726, 0.278, 0.789]], "O": [[9.355, 4.822, 1.907], [2.427, 6.723, 11.038], [11.118, 5.796, 0.005], [5.022, 6.83, 6.994], [2.604, 1.211, 0.031], [2.766, 0.322, 2.818], [6.672, 3.338, 3.23], [8.933, 7.017, 10.011], [5.92, 3.976, 6.285], [7.317, 0.778, 3.136], [9.132, 7.671, 4.638], [6.998, 6.483, 0.794], [0.453, 8.391, 6.158], [6.939, 9.107, 1.518], [2.689, 4.242, 5.342], [10.926, 0.965, 10.403], [2.25, 1.126, 5.324], [4.712, 5.519, 1.5], [6.133, 3.495, 8.813], [1.291, 2.826, 7.431], [9.441, 10.615, 2.442], [9.41, 10.395, 8.475], [4.632, 1.691, 6.459], [6.729, 3.786, 0.847], [2.379, 7.727, 7.962], [7.433, 1.828, 6.43], [2.528, 3.726, 10.976], [4.893, 5.676, 9.708], [5.174, 5.339, 3.931], [5.549, 1.439, 0.901], [9.374, 4.07, 7.357], [0.899, 5.733, 6.197], [4.279, 7.94, 2.497], [8.838, 4.274, 10.039], [5.98, 8.664, 4.71], [9.912, 9.725, 11.068], [4.675, 9.365, 8.698], [7.472, 8.938, 9.968], [9.519, 7.632, 1.684], [3.358, 9.657, 6.098], [8.274, 10.507, 5.259], [0.307, 3.486, 1.424], [9.178, 2.315, 1.479], [1.28, 5.483, 8.626], [11.053, 0.056, 4.264], [0.228, 3.481, 10.14], [1.513, 9.935, 10.56], [0.498, 0.967, 1.658], [2.709, 6.887, 4.603], [0.828, 3.025, 3.809], [7.642, 6.007, 3.368], [7.231, 5.791, 7.974], [4.135, 9.992, 0.693], [10.371, 4.873, 4.134], [4.774, 1.36, 9.171], [9.76, 6.837, 7.654], [2.38, 5.158, 2.802], [11.056, 8.509, 8.934], [9.801, 1.059, 6.571], [9.34, 2.262, 4.114], [6.934, 0.397, 8.245], [3.702, 4.308, 7.826], [0.4, 6.94, 3.508], [0.842, 0.131, 8.042], [1.528, 9.216, 1.929], [7.951, 0.628, 0.248], [7.817, 8.704, 7.215]], "Ti": [[8.386, 0.096, 6.941], [5.379, 5.152, 8.068], [6.432, 5.015, 2.244], [9.029, 0.373, 4.003], [0.538, 7.249, 7.449], [5.95, 2.015, 7.702], [1.569, 5.16, 10.388], [2.046, 4.43, 7.192], [1.093, 2.265, 0.201], [10.229, 3.364, 2.848], [3.852, 6.293, 3.184], [0.116, 10.413, 9.347], [8.82, 5.425, 8.588], [10.052, 4.348, 0.218]]}}, "structure_relaxed_by_dft": {"cubic_cell_side_angstrom": 11.04, "positions_angstrom": {"Bi": [[1.302, 8.794, 4.354], [7.086, 7.241, 5.734], [4.746, 3.152, 10.474], [5.402, 9.702, 3.155], [5.959, 10.789, 10.097], [10.331, 2.239, 8.097], [8.003, 3.645, 5.452], [0.56, 7.997, 0.445], [4.534, 3.111, 4.721], [3.132, 0.36, 7.097], [4.555, 7.075, 0.143]], "Nb": [[1.182, 5.104, 4.286], [7.906, 7.981, 0.603], [8.958, 8.388, 8.713], [3.936, 8.252, 6.572], [7.077, 1.978, 1.699], [2.578, 10.602, 1.004], [1.457, 1.247, 3.733], [9.417, 6.521, 3.336], [9.667, 0.22, 0.885]], "O": [[9.189, 4.754, 1.897], [2.398, 6.64, 10.961], [10.938, 5.711, 10.964], [4.984, 6.627, 6.883], [2.549, 1.162, 10.963], [2.916, 0.462, 2.732], [6.629, 3.309, 3.275], [8.787, 6.908, 9.973], [5.831, 3.795, 6.28], [7.2, 0.796, 3.117], [9.032, 7.767, 4.578], [6.886, 6.499, 0.916], [0.223, 8.447, 6.206], [6.952, 9.089, 1.752], [2.699, 4.3, 5.326], [10.794, 0.871, 10.319], [2.459, 1.473, 5.234], [4.634, 5.469, 1.563], [6.175, 3.457, 8.752], [1.128, 2.869, 7.289], [9.428, 10.576, 2.594], [9.413, 10.281, 8.467], [4.887, 1.409, 6.236], [6.595, 3.767, 0.894], [2.416, 7.684, 7.497], [7.653, 1.849, 6.53], [2.414, 3.661, 10.847], [4.89, 5.545, 9.657], [5.129, 5.289, 3.986], [5.541, 1.375, 0.775], [9.386, 4.072, 7.291], [0.846, 5.718, 6.114], [4.422, 7.885, 2.468], [8.644, 4.173, 9.927], [5.485, 8.493, 5.019], [9.767, 9.539, 0.042], [4.537, 9.48, 7.78], [7.391, 8.884, 9.97], [9.441, 7.531, 1.703], [3.001, 9.736, 5.58], [7.665, 10.398, 5.134], [0.256, 3.483, 1.344], [9.085, 2.271, 1.406], [1.302, 5.504, 8.535], [0.216, 0.053, 4.238], [0.078, 3.332, 9.91], [1.544, 9.779, 10.492], [0.515, 0.987, 1.634], [2.86, 7.152, 4.719], [0.831, 3.111, 3.741], [7.568, 5.915, 3.521], [7.175, 5.718, 7.745], [4.217, 9.897, 0.719], [10.154, 4.777, 4.16], [4.746, 1.358, 8.998], [9.632, 6.805, 7.625], [2.371, 5.274, 2.856], [11.015, 8.355, 8.982], [9.653, 0.419, 6.087], [9.246, 2.215, 4.076], [6.981, 0.406, 8.257], [3.657, 4.106, 7.835], [0.37, 6.782, 3.512], [0.935, 0.147, 7.962], [1.634, 9.186, 1.957], [7.869, 0.535, 0.271], [7.812, 8.77, 7.215]], "Ti": [[8.173, 10.813, 6.87], [5.303, 5.061, 7.958], [6.347, 5.004, 2.308], [8.97, 0.317, 4.258], [0.583, 7.231, 7.376], [6.024, 1.978, 7.595], [1.526, 5.138, 10.291], [2.018, 4.388, 7.14], [1.054, 2.216, 0.131], [10.108, 3.327, 2.806], [3.835, 6.355, 3.33], [0.194, 10.329, 9.244], [8.724, 5.356, 8.504], [9.852, 4.276, 0.198]]}}, "run_times": ["r²SCAN response to a field in our DFT code, 8 runs (101 to 103 atoms): 33 to 51 s each on one H100.", "r²SCAN+rVV10 relaxation in our DFT code, 4 runs (101 to 103 atoms): 62 to 433 s each on 8 vCPUs (AMD EPYC, Intel Xeon).", "r²SCAN+rVV10 force constants in our DFT code, along moves proposed by the learned potential PET-MAD-S 1.6, 4 runs (101 to 103 atoms): 146 to 208 s each on 8 vCPUs (AMD EPYC)."]}